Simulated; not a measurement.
{"material": "amorphous Hf₅₂Ta₄₈ oxide", "family": "optical oxide films and glasses", "design": {"base": "Ta", "second": "Hf", "second_percent": 52, "third": null, "third_percent": 0, "fourth": null, "fourth_percent": 0}, "nominal_atomic_percent": {"Hf": 16.05, "O": 69.14, "Ta": 14.81}, "method": "One cell of this glass, which learned potentials quenched from the melt and DFT then relaxed. One cell's values scatter about the glass's. Springs kept the hot anions from pairing. So fast a quench leaves more disorder than a real glass has, and the composition may really crystallise or unmix. VASP then calculated the cells in r²SCAN+rVV10 at one k-point, without spin. A learned potential proposes how the ions follow a strain or a field, and directions in which it slides are pinned. That can leave one cell's modulus a fifth too high. The moduli are Voigt's averages, an upper bound. Neighbours are counted within 1.32 times the cation's usual distance to its three nearest anions, and their means are over the cations. The mean bond length averages each kind of bond's median. The formation energy is from the elements' crystals and molecules, with no correction. The electrons' responses are plain r²SCAN's. The spectrum is of independent electrons on a finer mesh, with the empty bands raised by HSE06's shift. Tauc's line is fitted where α is 30,000 to 200,000 per cm, and no gap is given where it ends well below the cells' lowest transitions. The index is at 633 nm, from ε∞ in a finite field, with that spectrum's dispersion.", "check_against_measurements": {"summary": "Against measurements on dense films and bulk glasses of oxides and oxynitrides, this method's mean error, and its root-mean-square error in a change, were: density 1% low and 5% (45 cases); Young's modulus 18% low and 21% (29 cases); index 1% high and 3% (34 cases); dielectric constant κ 3% low and 37% (76 cases); Tauc gap 13% low and 23% (31 cases, and 1 with no value). Over amorphous materials of all sorts, they were 1% high and 2% for 50 bond lengths, and 1% high and 13% for 53 coordination numbers. No formation energy or thermal conductivity was compared.", "properties": {"density": {"bar": "met", "least_change_taken_as_resolved": "12%"}, "Young's modulus": {"bar": "missed, with an error in a change of 21% (23% among films), against a bar of 11% and 64% for predicting no change", "least_change_taken_as_resolved": "26%"}, "refractive index": {"bar": "missed, with an error in a change of 4.1% among films, against a bar of 3.5% and 19% for predicting no change", "least_change_taken_as_resolved": "7%"}, "dielectric constant κ": {"bar": "missed, with an error in a change of 37% (45% among films), against a bar of 15% and 90% for predicting no change", "least_change_taken_as_resolved": "57%"}, "Tauc gap": {"bar": "missed, with an error in a change of 23%, against a bar of 9% and 39% for predicting no change", "least_change_taken_as_resolved": "26%"}, "mean bond length": {"bar": "missed, with an error in a change of 2.7% among films, against a bar of 2% and 22% for predicting no change", "least_change_taken_as_resolved": "4%"}, "mean coordination number": {"bar": "missed, with an error in a change of 13% (15% among films), against a bar of 10% and 69% for predicting no change", "least_change_taken_as_resolved": "17%"}}}, "atoms_in_the_cell": {"Hf": 16, "O": 72, "Ta": 16}, "density_g_per_cm3": 9.029, "youngs_modulus_gpa": 153.758, "mean_coordination": 6.406, "mean_bond_length_angstrom": 2.061, "formation_energy_ev_per_atom": -3.362, "static_dielectric_constant": 22.78, "refractive_index": 2.173, "tauc_gap_ev": 4.596, "bulk_modulus_gpa": 139.59, "shear_modulus_gpa": 58.4, "electronic_dielectric_constant": 4.548, "hse06_gap_between_levels_at_gamma_ev": 4.599, "failures": [], "structure_from_the_learned_potential": {"cubic_cell_side_angstrom": 10.945, "positions_angstrom": {"Hf": [[8.689, 3.386, 5.854], [6.223, 9.163, 9.046], [6.111, 2.914, 3.622], [10.579, 8.815, 3.555], [10.384, 0.403, 5.969], [6.342, 5.607, 10.519], [7.895, 1.001, 8.085], [9.356, 3.631, 1.246], [9.745, 9.551, 9.204], [2.707, 10.016, 5.576], [2.268, 10.157, 9.058], [8.705, 0.751, 3.076], [3.647, 4.708, 4.397], [7.097, 6.207, 7.556], [7.017, 6.382, 3.577], [10.044, 5.426, 8.917]], "O": [[3.258, 10.855, 7.322], [2.798, 4.499, 6.329], [4.564, 0.155, 5.137], [7.474, 8.273, 7.499], [10.347, 8.057, 5.721], [1.504, 0.961, 2.724], [0.462, 3.571, 8.216], [7.736, 3.997, 4.165], [2.049, 6.834, 1.151], [6.816, 2.138, 6.542], [0.603, 9.783, 7.799], [5.948, 8.083, 3.451], [6.755, 1.006, 3.811], [0.357, 9.918, 10.496], [5.967, 0.054, 7.73], [0.604, 5.905, 7.419], [8.595, 7.932, 3.609], [2.568, 2.423, 1.034], [4.694, 2.869, 4.984], [7.814, 10.345, 9.326], [1.961, 7.916, 9.117], [9.298, 1.632, 4.79], [5.257, 2.864, 1.829], [1.664, 1.176, 9.158], [9.423, 1.998, 7.169], [8.719, 8.582, 10.672], [7.408, 4.178, 0.591], [7.398, 2.242, 9.528], [9.276, 10.13, 4.568], [5.133, 3.576, 10.447], [9.043, 10.224, 7.071], [6.82, 9.682, 5.311], [7.082, 6.781, 1.403], [9.983, 7.946, 1.654], [0.767, 7.014, 3.276], [10.13, 10.478, 2.158], [3.973, 8.423, 1.444], [6.064, 4.727, 8.591], [1.812, 3.438, 4.296], [3.468, 5.836, 8.587], [10.086, 7.658, 8.474], [1.398, 9.274, 2.403], [5.494, 0.761, 10.878], [9.955, 3.721, 10.243], [0.211, 1.623, 0.478], [8.178, 5.943, 9.486], [0.298, 6.19, 10.5], [10.275, 2.488, 2.701], [2.282, 4.453, 10.405], [4.261, 5.887, 0.17], [7.432, 10.035, 2.417], [1.044, 1.728, 6.244], [5.306, 5.493, 6.326], [6.249, 9.103, 0.213], [2.291, 8.222, 6.29], [9.328, 5.46, 2.059], [9.829, 0.774, 9.21], [10.503, 4.131, 5.473], [5.976, 7.179, 9.157], [4.27, 9.599, 9.531], [3.272, 6.601, 4.013], [8.655, 4.887, 7.259], [5.499, 5.049, 3.53], [4.21, 2.61, 7.687], [4.813, 10.838, 2.277], [3.06, 4.41, 2.465], [0.512, 4.361, 1.566], [7.557, 6.797, 5.536], [7.989, 1.942, 1.509], [2.662, 10.575, 0.27], [0.85, 10.237, 4.895], [3.666, 9.198, 3.965]], "Ta": [[7.97, 8.463, 1.385], [1.289, 2.842, 2.556], [0.9, 10.829, 1.211], [0.121, 2.095, 9.549], [0.059, 6.308, 1.57], [2.474, 6.346, 10.206], [5.684, 9.975, 3.74], [4.563, 10.071, 0.569], [5.057, 1.299, 6.619], [2.756, 7.871, 2.758], [8.315, 8.678, 5.74], [1.064, 3.572, 6.351], [0.678, 7.763, 7.209], [6.487, 2.324, 0.207], [4.396, 4.564, 7.645], [3.665, 3.874, 0.745]]}}, "structure_relaxed_by_dft": {"cubic_cell_side_angstrom": 10.828, "positions_angstrom": {"Hf": [[8.603, 3.266, 5.901], [6.074, 9.012, 8.917], [6.066, 2.869, 3.555], [10.477, 8.756, 3.51], [10.4, 0.282, 6.057], [6.324, 5.548, 10.427], [7.8, 0.897, 8.05], [9.273, 3.535, 1.269], [9.532, 9.335, 9.187], [2.746, 9.977, 5.438], [2.183, 10.114, 8.93], [8.72, 0.801, 3.16], [3.726, 4.729, 4.399], [7.011, 6.1, 7.425], [7.376, 5.957, 3.438], [9.946, 5.381, 8.787]], "O": [[3.238, 0.012, 7.203], [2.821, 4.505, 6.275], [4.515, 0.24, 5.018], [7.384, 8.131, 7.414], [10.254, 8.002, 5.639], [1.539, 0.968, 2.688], [0.444, 3.645, 8.133], [7.747, 3.92, 4.142], [1.982, 6.713, 1.189], [6.808, 2.119, 6.557], [0.549, 9.763, 7.624], [6.041, 8.188, 2.975], [6.756, 1.013, 3.888], [0.344, 9.727, 10.378], [5.902, 10.809, 7.609], [0.653, 5.817, 7.171], [8.483, 7.857, 3.562], [2.454, 2.451, 0.967], [4.719, 2.857, 4.982], [7.619, 10.164, 9.302], [1.879, 7.86, 8.934], [9.261, 1.577, 4.963], [5.148, 2.776, 1.803], [1.483, 1.21, 9.011], [9.475, 2.02, 7.391], [8.513, 8.372, 10.599], [7.361, 4.109, 0.659], [7.402, 2.231, 9.465], [9.174, 10.03, 4.559], [5.124, 3.575, 10.341], [8.864, 10.091, 7.021], [6.654, 9.447, 5.23], [7.014, 6.578, 1.359], [9.82, 7.849, 1.641], [0.761, 6.958, 3.288], [10.036, 10.395, 2.167], [3.815, 8.367, 1.301], [6.054, 4.608, 8.465], [1.869, 3.445, 4.303], [3.452, 5.819, 8.519], [9.997, 7.52, 8.332], [1.377, 9.196, 2.332], [5.405, 0.766, 10.639], [9.791, 3.707, 10.128], [0.02, 1.61, 0.415], [8.095, 5.867, 9.402], [0.281, 6.16, 10.406], [10.175, 2.411, 2.763], [2.227, 4.428, 10.265], [4.182, 5.827, 0.223], [7.418, 10.101, 2.346], [1.045, 1.754, 6.215], [5.264, 5.431, 6.231], [6.103, 8.989, 0.225], [2.341, 8.197, 6.196], [9.15, 5.358, 2.271], [9.594, 0.588, 9.228], [10.362, 4.08, 5.354], [5.861, 7.037, 9.037], [4.139, 9.487, 9.376], [3.271, 6.561, 3.991], [8.616, 4.833, 7.196], [5.585, 4.982, 3.454], [4.136, 2.572, 7.67], [4.716, 0.002, 2.201], [3.062, 4.345, 2.475], [0.438, 4.32, 1.59], [7.544, 6.623, 5.416], [7.882, 1.918, 1.58], [2.584, 10.604, 0.189], [0.87, 10.149, 4.79], [3.712, 9.109, 3.875]], "Ta": [[7.693, 8.377, 1.455], [1.331, 2.839, 2.566], [0.819, 10.803, 1.128], [10.716, 2.098, 9.27], [0.036, 6.273, 1.592], [2.415, 6.297, 10.105], [5.721, 9.941, 3.589], [4.441, 10.028, 0.524], [4.973, 1.276, 6.564], [2.726, 7.827, 2.721], [8.212, 8.541, 5.652], [1.06, 3.621, 6.253], [0.745, 7.673, 7.102], [6.438, 2.277, 0.217], [4.357, 4.504, 7.6], [3.64, 3.87, 0.734]]}}, "run_times": ["melt and quench on the learned potential PET-MAD-S 1.6, 6 runs (97 to 104 atoms): 7,103 to 10,073 s each on 4 vCPUs (AMD EPYC).", "r²SCAN+rVV10 relaxation in VASP, 6 runs (97 to 104 atoms): 441 to 1,561 s each on 16 vCPUs (AMD EPYC, Intel Xeon).", "r²SCAN response to a field in VASP, 4 runs (97 to 104 atoms): 885 to 1,838 s each on 16 vCPUs (AMD EPYC, Intel Xeon).", "r²SCAN+rVV10 force constants in VASP, 4 runs (97 to 104 atoms): 678 to 905 s each on 16 vCPUs (AMD EPYC).", "r²SCAN+rVV10 elastic constants in VASP, 6 runs (97 to 104 atoms): 747 to 1,213 s each on 16 vCPUs (AMD EPYC, Intel Xeon).", "HSE06 levels in VASP, 4 runs (97 to 104 atoms): 190 to 305 s each on 16 vCPUs (Intel Xeon).", "r²SCAN optical spectrum in VASP, 4 runs (97 to 104 atoms): 444 to 623 s each on 16 vCPUs (Intel Xeon)."]}